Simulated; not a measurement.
{"formula": "BaSe", "space_group": "Fm-3m", "property": "relaxed structure and ground state", "method": {"name": "vdW-DF3-opt2", "program": "VASP 6.6.1", "in_general": "The crystal is relaxed with density functional theory in VASP, a plane-wave PAW code, using vdW-DF3-opt2, a nonlocal van der Waals functional, with spin. DFT starts from a learned potential's guess (PET-MAD or PET-OMat) where that lies near the starting structure, and from the starting structure too where the guess goes far. A few collinear magnetic orders are tried wherever a moment survives, and the relaxation keeps the starting symmetry unless such an order lowers it. All this is at 0 K, for perfectly ordered crystals, without zero-point energy, spin–orbit coupling or a Hubbard U. VASP gives the energies, forces and stresses, and our own optimiser moves the atoms and the cell, with the stress corrected for the finite cutoff."}, "structure": {"cell": {"a": 6.585}, "sites": [["Ba", "4a", 0, 0, 0], ["Se", "4b", 0.5, 0.5, 0.5]], "relaxed_in": "vdW-DF3-opt2", "starting_structure": "a measured one from the Crystallography Open Database", "before_relaxation": {"space_group": "Fm-3m", "cell": {"a": 6.6}, "sites": [["Ba", "4a", 0, 0, 0], ["Se", "4b", 0.5, 0.5, 0.5]]}}, "values": {"volume_Å3_per_atom": 35.7, "density_g_per_cm3": 5.03, "formation_energy_eV_per_atom": -2.127, "band_gap_eV": 1.88, "least_direct_gap_eV": 2.07, "magnetic_order": "none"}, "measured": ["Measured at an unlisted temperature: a = 6.600 Å (Wyckoff, Crystal Structures, volume 1, 1963; COD 9008601). The relaxed volume is 0.7% smaller."], "notes_on_the_results": {"notes": ["Relaxed BaSe: space group Fm-3m, 2 atoms in the primitive cell, 35.70 Å³ per atom, 5.03 g/cm³", "Neighbours: Ba has 6 Se at 3.29 Å [BaSe₆ octahedron]. Se has 6 Ba at 3.29 Å.", "Formation energy: −2.127 eV per atom, from bcc Ba (space group Im-3m) and trigonal Se (space group P3_121).", "Magnetism: no moments survive from a start with parallel spins.", "Band gap (vdW-DF3-opt2): 1.88 eV, indirect, from Γ to X. The least direct gap is 2.07 eV, at X."]}, "run_times": {"this_calculation": ["VASP, vdW-DF3-opt2 single point (2 atoms, 4×4×4 k-mesh, spin-polarised, light settings): 15 s on 16 vCPUs (AMD EPYC).", "The learned potential PET-OMat, finite-difference Hessian to precondition DFT's relaxation, 2 runs (2 atoms): 7 to 8 s each on 4 vCPUs (AMD EPYC).", "VASP, vdW-DF3-opt2 relaxation, 2 runs (2 atoms): 39 s (7×7×7 k-mesh, 3 steps) and 83 s (4×4×4 k-mesh, 4 steps) on 16 vCPUs.", "VASP, vdW-DF3-opt2 single point with band energies (2 atoms, 5×5×5 k-mesh, bands at 71 k-points): 28 s on 16 vCPUs (AMD EPYC).", "Together these used 45 vCPU-minutes."]}}